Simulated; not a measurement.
{"formula": "Ni3RhAs8", "space_group": "P2/m", "property": "plasma frequency and Fermi velocity", "method": {"name": "r²SCAN", "program": "The DFT code and BoltzTraP2 26.3.1", "known_error": "In our tests on 28 metals, its plasma frequencies missed the measured ones by 13% in the median and were mostly too high, most of all in the magnets Fe and FeSn, at 1.7 and 2.6 times the measured."}, "notes": ["BoltzTraP2 interpolated the bands from 738 irreducible k-points. The sums over the Fermi surface are at 300 K, without spin–orbit coupling. The plasma frequency is Drude's, unscreened. All electrons are taken to have one mean free path λ, which isn't calculated. Correlations that make electrons heavier are left out."], "values": {"plasma_frequency_eV": 3.37, "rms_fermi_velocity_1e5_m_per_s": 5.44, "resistivity_times_mean_free_path_1e-16_ohm_m2": 24.6, "lowest_plasma_frequency_eV": 2.52, "highest_plasma_frequency_eV": 4.26, "resistivity_times_mean_free_path_along_best_axis_1e-16_ohm_m2": 15.4, "resistivity_times_mean_free_path_along_worst_axis_1e-16_ohm_m2": 43.7}, "structure": {"cell": {"a": 4.848, "b": 3.523, "c": 11.688, "beta": 90.07}, "sites": [["Ni", "1a", 0, 0, 0], ["Ni", "2n", 0.4989, 0.5, 0.7542], ["Rh", "1c", 0, 0, 0.5], ["As", "2m", 0.2043, 0, 0.6904], ["As", "2m", 0.2006, 0, 0.1835], ["As", "2n", 0.2979, 0.5, 0.9366], ["As", "2n", 0.3106, 0.5, 0.4312]], "relaxed_in": "r²SCAN", "starting_structure": "a calculated one, made by putting other elements into a structure from the Materials Project or the Crystallography Open Database and relaxing it with the learned potential PET-OMat"}, "ground_state": {"method": "r²SCAN", "program": "dft", "energy_above_hull_meV_per_atom": 16, "magnetic_order": "none"}, "notes_on_the_results": {"notes": ["The plasma frequency is 4.26 eV along b, 3.08 at 11° from the normal to the bc plane and 2.52 at 11° from c, with a root mean square of 3.37. On their own k-mesh, these sums have 0.24 states per eV and atom at the Fermi level.", "The resistivity times λ is 15.4 × 10⁻¹⁶ Ω m² along b, 29.0 at 11° from the normal to the bc plane and 43.7 at 11° from c, with a harmonic mean of 24.6."]}, "run_times": {"this_property": ["r²SCAN single point with band energies, 5 runs (12 atoms, 224 k-points): from 20 s (bands at 738 k-points) to 34 s (bands at 320 k-points) on 16 vCPUs, summing to 2.0 min.", "BoltzTraP2, band interpolation and Boltzmann transport, 3 runs (12 atoms): from 4 s (9 bands, 105 irreducible k-points) to 6 s (10 bands, 738 irreducible k-points) on 4 vCPUs (AMD EPYC), summing to 14 s.", "Together these used 34 vCPU-minutes."]}}